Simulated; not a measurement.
{"formula": "V8W5", "space_group": "R-3m", "property": "relaxed structure and formation energy", "method": {"name": "r²SCAN", "program": "dft", "known_error": "On magnetic metals in our tests, it missed measured formation enthalpies by 0.08 eV per atom and volumes by 2% on average. Its competing phases and elements may have used any of our builds. Put on one zero, their energies agreed within 0.13 meV per atom in nine of ten, but about one magnetic run in fifty ended in another state."}, "notes": ["A learned potential took the relaxation's first steps, and DFT finished it. No distortion of lower symmetry was looked for, except any that an order of spins or orbitals brings, so the crystal may be unstable against one.", "The values with spin–orbit coupling rest on a further run, with no atom moved and the spins started along c. All the others leave it out.", "The hull is built from a list of measured and predicted phases of these elements, in the same method. Most of those were relaxed by a learned potential and then loosely by DFT, which in a few left the potential's cell as it was.", "In our tests the cohesive energies of 22 transition metals missed by 0.4 eV per atom on average, and a compound carries its elements' errors in proportion.", "The states at the Fermi level are averaged over about 0.1 eV.", "A label such as V1 counts that element's sites, in the structure's order.", "The formation energy is relative to bcc V and bcc W.", "Our list of phases has no other structure of this formula, so none was compared.", "r²SCAN can give a metal moments that are too large, or that the real one lacks, and can choose the wrong order."], "structure": {"cell": {"a": 4.918, "c": 26.847}, "sites": [["V", "6c", 0, 0, 0.4574], ["V", "18h", 0.1642, 0.8358, 0.7443], ["W", "3a", 0, 0, 0], ["W", "6c", 0, 0, 0.1679], ["W", "6c", 0, 0, 0.3522]], "relaxed_in": "r²SCAN", "before_relaxation": {"source": "a calculated one from the Open Quantum Materials Database", "space_group": "R-3m", "cell": {"a": 4.935, "c": 26.805}, "sites": [["V", "6c", 0, 0, 0.4573], ["V", "18h", 0.1637, 0.8363, 0.7445], ["W", "3a", 0, 0, 0], ["W", "6c", 0, 0, 0.1677], ["W", "6c", 0, 0, 0.353]]}}, "values": {"formation_energy_eV_per_atom": 0.026, "energy_above_hull_meV_per_atom": 93, "cohesive_energy_eV_per_atom": 5.91, "band_gap_eV": 0.0, "states_at_fermi_level_per_eV_per_atom": 0.51, "unenhanced_sommerfeld_coefficient_mJ_per_K2_per_mol_of_atoms": 1.21, "density_g_per_cm3": 11.75, "volume_Å3_per_atom": 14.42, "magnetic_order": "antiferromagnetic", "kind_of_order_is_decided_in_this_method": true, "net_moment_μB_per_formula_unit": 0.0, "formation_energy_with_spin_orbit_eV_per_atom": 0.033, "band_gap_with_spin_orbit_eV": 0.0, "states_at_fermi_level_with_spin_orbit_per_eV_per_atom": 0.55, "dimensions_of_bonding": 3, "is_polar": false, "nearest_neighbours_Å": {"V–V": 2.29, "V–W": 2.53}, "neighbours": {"V1": "7 V (1 at 2.29 and 6 at 2.76 Å) and 7 W (1 at 2.82, 3 at 3.05 and 3 at 3.07 Å)", "V2": "6 V (2 at 2.42, 2 at 2.50 and 2 at 2.76 Å) and 6 W at 2.53 to 2.94 Å [icosahedron]", "W1": "6 V at 2.53 Å and 6 W at 2.88 Å [icosahedron]", "W2": "12 V at 2.74 to 3.07 Å and 3 W at 2.84 Å", "W3": "10 V (1 at 2.82, 6 at 2.92 and 3 at 2.94 Å) and 6 W (3 at 2.88 and 3 at 3.01 Å)"}, "lowest_mixture_of_other_formulas": [{"formula": "V2W", "space_group": "P-3m1", "share_of_atoms": 0.692, "formation_energy_eV_per_atom": -0.06, "structure_is_from": "Alexandria"}, {"formula": "VW", "space_group": "Imma", "share_of_atoms": 0.308, "formation_energy_eV_per_atom": -0.083, "structure_is_from": "OQMD"}], "energy_above_that_mixture_meV_per_atom": 93}, "run_times": {"relaxation_and_ground_state": ["The learned potential PET-OMat, first guess at the structure, which DFT may not use (13 atoms): 14 s on 4 vCPUs (Intel Xeon).", "r²SCAN single point, 11 runs: from 7 s (13 atoms, 196 k-points, light settings) to 9.1 min (26 atoms, 256 k-points, spin-polarised) on 4 vCPUs, summing to 14 min.", "r²SCAN relaxation (13 atoms, 242 k-points, spin-polarised, 6 steps): 32 s on 4 vCPUs (AMD EPYC 9R45).", "r²SCAN single point, 6 runs (spin-polarised, light settings): from 3.3 min (13 atoms, 196 k-points) to 6.8 min (26 atoms, 128 k-points) on 4 vCPUs, summing to 30 min.", "r²SCAN single point with band energies (26 atoms, 256 k-points, bands at 193 k-points, spin-polarised): 2.7 min on 16 vCPUs (Intel Xeon 6975P-C).", "r²SCAN single point with density of states (26 atoms, 64 k-points, 512-point k-mesh for the density of states, spin-polarised): 5 s on one H100 GPU.", "r²SCAN+SOC single point with density of states (26 atoms, 64 k-points, 512-point k-mesh for the density of states): 11 s on one H100 GPU.", "Together these used 3.7 vCPU-hours and 16 s of an H100."]}}